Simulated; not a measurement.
{"material": "amorphous SiO₂/largely crystalline HfO₂ with an oxide layer of 75% Al and 25% P", "family": "dipole layers between amorphous silica and largely crystalline hafnia", "design": {"dopant": "Al", "codopant": "P", "share": 25}, "added_cations_1e14_per_cm2": {"Al": 5.44, "P": 1.81}, "method": "Learned potentials made this structure. NEP89 quenched the two films, and PET-MAD relaxed them, and then, with every mass set to 25 u, melted the middle of the stack at 5000 K, held it at 3200 K for 4.5 ps, cooled it to 1400 K in 9 ps and then to 100 K, and relaxed it. r²SCAN at 500 eV (PAW, Γ point, dipole correction) then relaxed it for up to 12 steps, towards 0.12 eV/Å. Atoms tagged 0 stayed where the potentials put them, and those tagged 2 moved as one body. The undoped stacks' and crystalline oxides' values were calculated beforehand in the DFT code, with the same PAW files. A threshold shift is the vacuum step of a blank, which is the same stack with a layer of HfO₂, less this stack's. In trials with P alone, no chain of bonds joined the silica to the hafnia in 3 of 16 cells. The shift of such a cell is that of two separate faces with the oxide between them, and not of a bonded gate stack.", "check_against_measurements": "This method missed its check: for six elements, differences between mean shifts were 0.32 V off, where 0.25 was allowed and predicting no change gives 0.44. That supports a large change's direction, and not its size. The other quantities are unchecked. Measured with Al alone, in other stacks: +40 mV for each 10¹⁴/cm² (Suarez-Segovia et al., IEEE Electron Device Letters), and +0.12 V for 0.56 nm of its oxide (Zheng et al., IEEE Transactions on Electron Devices, 2022). No measured shift was compared for P.", "limits": "There is no silicon channel, gate metal or fixed charge, and the layer was put at the interface by hand. The potentials have no explicit long-range electrostatics. PET-MAD's energies favour large dipoles more than r²SCAN's do, so it probably exaggerates differences between layers. The slab's free faces can set its gap. The melt's height is fixed by an assumed volume for each oxide, which the added thickness mostly repeats.", "note": "This is one small glass. Its step scatters from glass to glass by 0.6 to 1.2 V, depending on the layer, so only the mean of many is a prediction. A state's shares are as the DFT code divides it among the atoms, and another division would give other shares.", "zero_of_the_shifts": "The blank only adds HfO₂ to HfO₂, which should shift nothing, yet its vacuum step lies 0.26 ± 0.05 V from that of the stack with no layer, for an unknown cause. So the zero of these shifts is unsure by about that much, and those from the blank were mostly more negative than the measured ones.", "threshold_shift_of_all_cells_V": {"mean": 0.041, "standard_error": 0.094, "cells": 127, "mean_from_the_stack_with_no_layer": 0.302}, "r2SCAN": {"vacuum_step_hafnia_less_silica_eV": -1.617, "slab_gap_eV": 4.005, "highest_filled_state_shares": {"Si": 0.0, "O": 0.94, "Hf": 0.06, "Al": 0.0, "P": 0.0}, "lowest_empty_state_shares": {"Si": 0.0, "O": 0.39, "Hf": 0.61, "Al": 0.0, "P": 0.0}, "threshold_shift_V": 0.09, "largest_force_left_eV_per_angstrom": 0.104, "dopants": {"Al": {"effective_coordination_number": 4.39, "oxygen_bond_angstrom": 1.798, "share_of_its_oxygens_on_Si": 0.2, "share_of_its_oxygens_on_Hf": 0.76}, "P": {"effective_coordination_number": 3.95, "oxygen_bond_angstrom": 1.545, "share_of_its_oxygens_on_Si": 0.25, "share_of_its_oxygens_on_Hf": 0.5}}, "Si_O_Si_bridges": 44, "oxygens_on_one_Si": 8, "O_O_bonds": 0}, "structure_from_the_learned_potentials": {"cell_angstrom": [10.5, 10.5, 29.0], "elements": "Si Si O O Si O Si O Si Si O O O O O O Si O O Si O O Si O O O O O Si O O O O Si O O Si Si O O Si O Si Si O O Si Si O O O O O O Si O O O O O O O Si O O Si O Si Si O O Si O O O Hf Hf O Hf Hf O Hf Hf O O O O O O Hf O O O O O O O O O Hf Hf O O O Hf Hf O O O Hf O O O O Hf O Hf O O Hf Hf O Hf Hf Hf Hf O O O O O Hf O Hf O O O O O Hf O O O Hf Al O O O O O Al O O O O P O Al Al O O Al O Al P O", "tags": "1010111100011110001000011011000000011001111000111010100111000110000100011122122211121221221112212221211211121222212111221211212111222211212111221111111111111111111111", "positions_angstrom": [[0.758, 4.092, 13.381], [3.743, 7.962, 6.236], [9.835, 7.522, 13.255], [6.683, 7.696, 8.131], [9.84, 4.869, 10.925], [1.23, 7.834, 9.557], [6.182, 8.466, 11.185], [2.69, 5.599, 9.278], [7.82, 4.75, 7.289], [2.595, 2.684, 7.566], [5.491, 1.182, 6.402], [5.103, 7.052, 17.796], [7.473, 2.473, 13.508], [4.754, 8.906, 11.889], [6.436, 9.616, 10.048], [7.615, 5.301, 8.808], [2.109, 6.927, 8.546], [10.08, 1.79, 8.402], [6.178, 6.977, 10.512], [6.416, 6.373, 9.016], [4.412, 10.348, 8.364], [3.906, 3.559, 7.885], [4.159, 0.345, 6.828], [7.416, 8.446, 12.256], [3.525, 5.418, 12.588], [9.396, 4.462, 7.126], [5.41, 0.476, 13.283], [4.623, 0.811, 10.784], [6.806, 7.455, 6.519], [1.114, 6.364, 7.414], [6.284, 1.548, 8.899], [2.072, 2.208, 9.002], [2.573, 7.153, 5.384], [4.028, 4.717, 9.006], [5.128, 5.672, 8.353], [10.307, 3.748, 9.86], [10.097, 7.814, 9.662], [6.64, 1.864, 7.334], [7.368, 5.939, 6.264], [2.897, 3.0, 11.437], [2.006, 1.829, 12.076], [0.577, 4.861, 11.978], [9.02, 8.637, 12.418], [9.496, 8.738, 6.591], [3.752, 9.564, 5.936], [1.523, 3.654, 6.892], [4.371, 10.5, 12.175], [0.546, 2.319, 9.594], [4.698, 4.33, 10.43], [0.493, 5.216, 5.196], [8.528, 4.434, 11.851], [6.892, 3.44, 7.056], [2.034, 2.686, 16.31], [9.544, 8.254, 8.152], [1.056, 6.641, 5.822], [9.681, 6.312, 10.191], [9.623, 8.801, 10.893], [0.748, 1.562, 11.042], [3.296, 7.754, 7.8], [2.926, 1.389, 6.675], [8.011, 1.134, 6.936], [9.826, 1.098, 15.256], [4.056, 4.05, 11.903], [10.473, 7.84, 5.639], [5.292, 7.533, 5.904], [9.605, 1.288, 6.908], [10.063, 10.273, 6.526], [5.461, 0.308, 9.517], [0.107, 3.94, 6.188], [7.954, 8.522, 6.049], [10.096, 2.412, 5.8], [8.308, 3.803, 13.354], [8.565, 2.434, 19.752], [10.499, 7.515, 18.515], [1.845, 4.027, 21.987], [8.565, 0.526, 23.369], [2.12, 0.474, 19.441], [4.564, 7.531, 21.793], [3.318, 0.528, 23.378], [5.979, 2.277, 22.268], [7.038, 5.532, 16.781], [0.359, 7.15, 14.962], [9.647, 3.999, 19.69], [9.816, 4.03, 21.782], [0.636, 2.164, 20.212], [9.815, 0.529, 21.786], [4.614, 2.281, 23.745], [5.183, 1.742, 15.499], [4.564, 0.532, 21.79], [0.732, 5.778, 22.268], [5.709, 5.876, 20.079], [9.855, 9.117, 15.744], [5.801, 2.356, 20.14], [9.813, 7.529, 21.783], [1.844, 7.53, 21.988], [5.678, 0.665, 17.693], [9.862, 2.28, 23.743], [7.422, 9.279, 23.792], [7.422, 5.774, 23.797], [3.512, 7.902, 16.318], [5.979, 9.278, 22.27], [7.767, 8.228, 17.389], [8.474, 5.706, 19.463], [2.172, 2.278, 23.804], [7.044, 7.156, 18.883], [9.347, 9.156, 18.07], [0.439, 5.762, 20.235], [2.173, 9.278, 23.803], [8.458, 8.269, 19.771], [3.317, 7.528, 23.38], [7.094, 0.528, 21.977], [4.564, 4.035, 21.793], [1.844, 0.528, 21.99], [0.349, 9.956, 19.766], [0.732, 2.278, 22.272], [5.857, 8.962, 19.881], [4.065, 7.703, 19.686], [4.734, 4.035, 17.611], [9.864, 9.274, 23.743], [8.568, 7.524, 23.369], [4.443, 3.998, 19.663], [7.421, 2.275, 23.792], [6.407, 0.531, 19.451], [3.721, 2.037, 17.081], [0.731, 9.277, 22.271], [0.09, 2.538, 16.63], [7.094, 4.028, 21.978], [9.811, 3.713, 14.007], [7.627, 10.382, 15.45], [2.724, 7.832, 18.176], [7.091, 7.526, 21.985], [3.317, 4.028, 23.379], [9.863, 5.775, 23.74], [8.567, 4.025, 23.368], [0.393, 4.196, 18.069], [9.171, 9.987, 13.435], [4.614, 5.779, 23.754], [8.757, 3.717, 16.482], [2.171, 5.778, 23.799], [1.447, 6.057, 18.38], [1.508, 6.555, 16.494], [3.13, 5.638, 19.516], [4.616, 9.28, 23.749], [5.977, 5.776, 22.276], [5.778, 2.094, 13.816], [4.198, 6.075, 15.502], [2.806, 0.46, 12.488], [9.328, 6.095, 15.845], [2.804, 0.348, 17.602], [1.471, 2.634, 13.407], [3.036, 6.047, 14.091], [3.29, 2.403, 19.126], [2.382, 7.7, 14.49], [8.277, 0.111, 19.023], [7.626, 4.873, 14.473], [9.091, 10.302, 14.97], [4.772, 9.266, 15.856], [5.253, 5.516, 16.821], [9.732, 1.022, 19.774], [3.138, 9.432, 20.124], [1.402, 5.266, 14.32], [5.882, 0.111, 15.971], [10.401, 1.145, 17.943], [9.64, 7.015, 20.028], [8.234, 5.03, 15.914], [4.982, 3.361, 12.993]]}, "structure_after_r2SCAN": {"cell_angstrom": [10.5, 10.5, 29.0], "elements": "Si Si O O Si O Si O Si Si O O O O O O Si O O Si O O Si O O O O O Si O O O O Si O O Si Si O O Si O Si Si O O Si Si O O O O O O Si O O O O O O O Si O O Si O Si Si O O Si O O O Hf Hf O Hf Hf O Hf Hf O O O O O O Hf O O O O O O O O O Hf Hf O O O Hf Hf O O O Hf O O O O Hf O Hf O O Hf Hf O Hf Hf Hf Hf O O O O O Hf O Hf O O O O O Hf O O O Hf Al O O O O O Al O O O O P O Al Al O O Al O Al P O", "tags": "1010111100011110001000011011000000011001111000111010100111000110000100011122122211121221221112212221211211121222212111221211212111222211212111221111111111111111111111", "positions_angstrom": [[0.741, 4.136, 13.299], [3.743, 7.962, 6.236], [9.78, 7.536, 13.109], [6.683, 7.696, 8.131], [9.841, 4.892, 10.84], [1.238, 7.848, 9.552], [6.13, 8.468, 11.164], [2.691, 5.598, 9.278], [7.82, 4.75, 7.289], [2.595, 2.684, 7.566], [5.491, 1.182, 6.402], [5.052, 7.156, 17.574], [7.478, 2.502, 13.374], [4.707, 8.915, 11.871], [6.406, 9.616, 10.039], [7.615, 5.301, 8.808], [2.109, 6.927, 8.546], [10.08, 1.79, 8.402], [6.13, 6.977, 10.502], [6.416, 6.373, 9.016], [4.412, 10.348, 8.364], [3.906, 3.559, 7.885], [4.159, 0.345, 6.828], [7.368, 8.444, 12.22], [3.472, 5.455, 12.46], [9.396, 4.462, 7.126], [5.428, 0.503, 13.219], [4.597, 0.825, 10.766], [6.806, 7.455, 6.519], [1.114, 6.364, 7.414], [6.284, 1.548, 8.899], [2.072, 2.208, 9.002], [2.573, 7.153, 5.384], [4.028, 4.717, 9.006], [5.128, 5.672, 8.353], [10.317, 3.765, 9.792], [10.105, 7.835, 9.634], [6.64, 1.864, 7.334], [7.368, 5.939, 6.264], [2.897, 2.998, 11.406], [1.992, 1.845, 12.051], [0.575, 4.878, 11.889], [8.965, 8.666, 12.307], [9.496, 8.738, 6.591], [3.752, 9.564, 5.936], [1.523, 3.654, 6.892], [4.35, 10.514, 12.152], [0.547, 2.33, 9.578], [4.718, 4.302, 10.402], [0.493, 5.216, 5.196], [8.525, 4.465, 11.745], [6.892, 3.44, 7.056], [2.017, 2.771, 16.11], [9.544, 8.254, 8.152], [1.056, 6.641, 5.822], [9.68, 6.339, 10.139], [9.579, 8.851, 10.805], [0.732, 1.572, 11.024], [3.296, 7.754, 7.8], [2.926, 1.389, 6.675], [8.011, 1.134, 6.936], [9.816, 1.17, 15.029], [4.039, 4.07, 11.858], [10.473, 7.84, 5.639], [5.292, 7.533, 5.904], [9.605, 1.288, 6.908], [10.063, 10.273, 6.526], [5.449, 0.317, 9.512], [0.107, 3.94, 6.188], [7.954, 8.522, 6.049], [10.096, 2.412, 5.8], [8.295, 3.845, 13.239], [8.54, 2.516, 19.53], [10.459, 7.598, 18.271], [1.79, 4.116, 21.73], [8.51, 0.615, 23.112], [2.099, 0.568, 19.208], [4.509, 7.62, 21.537], [3.263, 0.617, 23.122], [5.924, 2.366, 22.012], [6.98, 5.632, 16.594], [0.303, 7.244, 14.805], [9.592, 4.093, 19.43], [9.761, 4.119, 21.526], [0.609, 2.252, 19.962], [9.76, 0.618, 21.53], [4.559, 2.37, 23.488], [5.193, 1.814, 15.368], [4.509, 0.62, 21.534], [0.677, 5.867, 22.012], [5.675, 5.951, 19.833], [9.849, 9.2, 15.56], [5.762, 2.455, 19.892], [9.758, 7.618, 21.527], [1.79, 7.619, 21.732], [5.649, 0.66, 17.508], [9.808, 2.369, 23.486], [7.368, 9.368, 23.536], [7.367, 5.863, 23.541], [3.454, 8.017, 16.105], [5.924, 9.367, 22.014], [7.728, 8.311, 17.15], [8.433, 5.801, 19.225], [2.117, 2.367, 23.547], [6.996, 7.265, 18.657], [9.308, 9.238, 17.842], [0.393, 5.85, 19.986], [2.118, 9.368, 23.546], [8.424, 8.362, 19.535], [3.262, 7.617, 23.124], [7.039, 0.617, 21.72], [4.509, 4.124, 21.536], [1.789, 0.617, 21.734], [0.316, 10.048, 19.523], [0.677, 2.366, 22.016], [5.828, 9.058, 19.66], [4.02, 7.803, 19.457], [4.681, 4.13, 17.373], [9.809, 9.363, 23.486], [8.513, 7.613, 23.113], [4.409, 4.091, 19.417], [7.366, 2.364, 23.535], [6.408, 0.631, 19.247], [3.692, 2.108, 16.873], [0.676, 9.366, 22.015], [0.069, 2.642, 16.392], [7.04, 4.117, 21.722], [9.79, 3.761, 13.922], [7.626, 10.453, 15.302], [2.672, 7.931, 17.966], [7.036, 7.615, 21.728], [3.262, 4.117, 23.123], [9.808, 5.864, 23.483], [8.512, 4.114, 23.111], [0.369, 4.289, 17.825], [9.135, 10.034, 13.271], [4.559, 5.868, 23.498], [8.683, 3.798, 16.359], [2.116, 5.868, 23.543], [1.416, 6.14, 18.161], [1.493, 6.664, 16.294], [3.093, 5.726, 19.296], [4.561, 9.369, 23.492], [5.922, 5.864, 22.019], [5.795, 2.139, 13.702], [4.145, 6.18, 15.302], [2.795, 0.485, 12.489], [9.287, 6.158, 15.679], [2.776, 0.415, 17.373], [1.439, 2.672, 13.354], [2.968, 6.133, 13.93], [3.261, 2.472, 18.907], [2.316, 7.786, 14.276], [8.26, 0.206, 18.778], [7.592, 4.925, 14.317], [9.072, 10.38, 14.789], [4.734, 9.345, 15.615], [5.198, 5.626, 16.606], [9.712, 1.116, 19.512], [3.099, 9.521, 19.906], [1.366, 5.32, 14.218], [5.861, 0.159, 15.782], [10.384, 1.253, 17.692], [9.6, 7.102, 19.772], [8.184, 5.107, 15.761], [4.966, 3.427, 12.97]]}, "run_times": ["melt and quench of 2 cells with the learned potential PET-MAD, 64 runs (166 atoms): 2,057 to 5,194 s each on 4 vCPUs (AMD EPYC, Intel Xeon).", "r²SCAN relaxation, 127 runs (166 atoms): 99 to 726 s each on 16 vCPUs (AMD EPYC, Intel Xeon).", "HSE06 single point, 4 runs (166 atoms): 439 to 823 s each on 16 vCPUs (AMD EPYC, Intel Xeon)."]}